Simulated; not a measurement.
{"series": "Core levels of the products of the adsorption of GaEt3 on Ru(0001)", "what_changes": "how the surface is ended", "about": "These values are gathered from the members' own records, and the series may have further members that aren't given here. A pair of members is compared in the methods that have both. The methods disagree on it if two put it in opposite orders, each by more than any stated margin, and it's otherwise too close to tell if one is within that margin. Signs are counted likewise. A percentage is null where the mean size is within the margin. Agreement between methods doesn't show that they're right.", "quantities": [{"quantity": "Ga 2p3/2 binding energy from the Fermi level, in eV", "methods_and_checks": ["Plane-wave PAW DFT in VASP 6.6.1, as the difference of total energies with and without a core hole, corrected on a surface for the hole's periodic images. Each functional takes the same structure, which r²SCAN+rVV10 in our DFT code relaxed, mostly from a learned potential's proposal. Each element's binding energies are tied to one measured line, so the functionals' agreement on their size shows little, and it's their changes between members that test them. The runs have a frozen core, and on our test molecules r²SCAN's 2p shifts of Al, Si, P and S were on average 6 to 7% larger than all-electron PySCF's, by up to 0.6 eV, and some metals' were off by as large a share or more. A small shift whose initial- and final-state parts nearly cancel can be off by a larger one. A member with unlike atoms of an element gives the sort that its note names. Unless the quantity names an element, that atom can be of another element from one member to the next, as the one that binds comes first. Outside metals each face has its own zero, its vacuum level, so a change of binding energy between faces includes that of their potentials, and spectra wouldn't show it as it stands. Members can differ in their site and coverage, and their own records have the known errors."], "members": [{"member": "bare Ru(0001)", "note": "2p3/2 of Ga in C2H5Ga, bonded to C, and to 3 Ru of the surface; its sort is unchecked against measurements", "r²SCAN": 1115.92, "RPBE": 1115.97, "PBEsol": 1115.95}, {"member": "Ru(0001), with a quarter layer of O in hcp hollows (2×2)", "note": "2p3/2 of Ga in C4H10Ga, bonded to 2 C, and to 3 Ru of the surface; its sort is unchecked against measurements", "r²SCAN": 1115.92, "RPBE": 1115.93, "PBEsol": 1115.89}], "agreement": {"margin": 0.1, "all methods": {"on_each_member's_sign": {"agree": 2, "disagree": 0}, "on_each_pair's_order": {"agree": 0, "disagree": 0, "too_close_to_tell": 1}}, "RPBE against r²SCAN": {"on_each_member's_sign": {"agree": 2, "disagree": 0}, "on_each_pair's_order": {"agree": 0, "disagree": 0, "too_close_to_tell": 1}, "mean_difference": 0.03, "mean_absolute_difference_as_percent_of_the_mean_size": 0.0, "mean_absolute_difference_in_changes_between_members_as_percent_of_their_mean_size": null}, "PBEsol against r²SCAN": {"on_each_member's_sign": {"agree": 2, "disagree": 0}, "on_each_pair's_order": {"agree": 0, "disagree": 0, "too_close_to_tell": 1}, "mean_difference": 0.0, "mean_absolute_difference_as_percent_of_the_mean_size": 0.0, "mean_absolute_difference_in_changes_between_members_as_percent_of_their_mean_size": null}}}, {"quantity": "shift from free GaEt3's Ga bonded to 3 C, in eV", "methods_and_checks": ["Plane-wave PAW DFT in VASP 6.6.1, as the difference of total energies with and without a core hole, corrected on a surface for the hole's periodic images. Each functional takes the same structure, which r²SCAN+rVV10 in our DFT code relaxed, mostly from a learned potential's proposal. Each element's binding energies are tied to one measured line, so the functionals' agreement on their size shows little, and it's their changes between members that test them. The runs have a frozen core, and on our test molecules r²SCAN's 2p shifts of Al, Si, P and S were on average 6 to 7% larger than all-electron PySCF's, by up to 0.6 eV, and some metals' were off by as large a share or more. A small shift whose initial- and final-state parts nearly cancel can be off by a larger one. A member with unlike atoms of an element gives the sort that its note names. Unless the quantity names an element, that atom can be of another element from one member to the next, as the one that binds comes first. Outside metals each face has its own zero, its vacuum level, so a change of binding energy between faces includes that of their potentials, and spectra wouldn't show it as it stands. Members can differ in their site and coverage, and their own records have the known errors."], "members": [{"member": "bare Ru(0001)", "note": "2p3/2 of Ga in C2H5Ga, bonded to C, and to 3 Ru of the surface; counted from free GaEt3's Ga bonded to 3 C; its sort is unchecked against measurements", "r²SCAN": -1.79, "RPBE": -1.78, "PBEsol": -1.54}, {"member": "Ru(0001), with a quarter layer of O in hcp hollows (2×2)", "note": "2p3/2 of Ga in C4H10Ga, bonded to 2 C, and to 3 Ru of the surface; counted from free GaEt3's Ga bonded to 3 C; its sort is unchecked against measurements", "r²SCAN": -1.63, "RPBE": -1.66, "PBEsol": -1.47}], "agreement": {"margin": 0.1, "all methods": {"on_each_member's_sign": {"agree": 2, "disagree": 0}, "on_each_pair's_order": {"agree": 0, "disagree": 0, "too_close_to_tell": 1}}, "RPBE against r²SCAN": {"on_each_member's_sign": {"agree": 2, "disagree": 0}, "on_each_pair's_order": {"agree": 1, "disagree": 0}, "mean_difference": -0.01, "mean_absolute_difference_as_percent_of_the_mean_size": 1.2, "mean_absolute_difference_in_changes_between_members_as_percent_of_their_mean_size": 25.0}, "PBEsol against r²SCAN": {"on_each_member's_sign": {"agree": 2, "disagree": 0}, "on_each_pair's_order": {"agree": 0, "disagree": 0, "too_close_to_tell": 1}, "mean_difference": 0.205, "mean_absolute_difference_as_percent_of_the_mean_size": 12.0, "mean_absolute_difference_in_changes_between_members_as_percent_of_their_mean_size": 56.2}}}, {"quantity": "C 1s binding energy from the Fermi level, in eV", "methods_and_checks": ["Plane-wave PAW DFT in VASP 6.6.1, as the difference of total energies with and without a core hole, corrected on a surface for the hole's periodic images. Each functional takes the same structure, which r²SCAN+rVV10 in our DFT code relaxed, mostly from a learned potential's proposal. Each element's binding energies are tied to one measured line, so the functionals' agreement on their size shows little, and it's their changes between members that test them. The runs have a frozen core, and on our test molecules r²SCAN's 2p shifts of Al, Si, P and S were on average 6 to 7% larger than all-electron PySCF's, by up to 0.6 eV, and some metals' were off by as large a share or more. A small shift whose initial- and final-state parts nearly cancel can be off by a larger one. A member with unlike atoms of an element gives the sort that its note names. Unless the quantity names an element, that atom can be of another element from one member to the next, as the one that binds comes first. Outside metals each face has its own zero, its vacuum level, so a change of binding energy between faces includes that of their potentials, and spectra wouldn't show it as it stands. Members can differ in their site and coverage, and their own records have the known errors."], "members": [{"member": "bare Ru(0001)", "note": "1s of C in C2H5, bonded to 2 H and C, and to 3 Ru of the surface; its sort is unchecked against measurements", "r²SCAN": 284.46, "RPBE": 284.51, "PBEsol": 284.61}, {"member": "Ru(0001), with a quarter layer of O in hcp hollows (2×2)", "note": "1s of C in C2H5, bonded to 2 H and C, and to Ru of the surface; its sort is unchecked against measurements", "r²SCAN": 282.71, "RPBE": 282.82, "PBEsol": 282.89}], "agreement": {"margin": 0.1, "all methods": {"on_each_member's_sign": {"agree": 2, "disagree": 0}, "on_each_pair's_order": {"agree": 1, "disagree": 0}}, "RPBE against r²SCAN": {"on_each_member's_sign": {"agree": 2, "disagree": 0}, "on_each_pair's_order": {"agree": 1, "disagree": 0}, "mean_difference": 0.08, "mean_absolute_difference_as_percent_of_the_mean_size": 0.0, "mean_absolute_difference_in_changes_between_members_as_percent_of_their_mean_size": 3.4}, "PBEsol against r²SCAN": {"on_each_member's_sign": {"agree": 2, "disagree": 0}, "on_each_pair's_order": {"agree": 1, "disagree": 0}, "mean_difference": 0.165, "mean_absolute_difference_as_percent_of_the_mean_size": 0.1, "mean_absolute_difference_in_changes_between_members_as_percent_of_their_mean_size": 1.7}}}, {"quantity": "shift from free GaEt3's C bonded to 2 H, C and Ga, in eV", "methods_and_checks": ["Plane-wave PAW DFT in VASP 6.6.1, as the difference of total energies with and without a core hole, corrected on a surface for the hole's periodic images. Each functional takes the same structure, which r²SCAN+rVV10 in our DFT code relaxed, mostly from a learned potential's proposal. Each element's binding energies are tied to one measured line, so the functionals' agreement on their size shows little, and it's their changes between members that test them. The runs have a frozen core, and on our test molecules r²SCAN's 2p shifts of Al, Si, P and S were on average 6 to 7% larger than all-electron PySCF's, by up to 0.6 eV, and some metals' were off by as large a share or more. A small shift whose initial- and final-state parts nearly cancel can be off by a larger one. A member with unlike atoms of an element gives the sort that its note names. Unless the quantity names an element, that atom can be of another element from one member to the next, as the one that binds comes first. Outside metals each face has its own zero, its vacuum level, so a change of binding energy between faces includes that of their potentials, and spectra wouldn't show it as it stands. Members can differ in their site and coverage, and their own records have the known errors."], "members": [{"member": "bare Ru(0001)", "note": "1s of C in C2H5, bonded to 2 H and C, and to 3 Ru of the surface; counted from free GaEt3's C bonded to 2 H, C and Ga; its sort is unchecked against measurements", "r²SCAN": 0.02, "RPBE": -0.07, "PBEsol": 0.17}, {"member": "Ru(0001), with a quarter layer of O in hcp hollows (2×2)", "note": "1s of C in C2H5, bonded to 2 H and C, and to Ru of the surface; counted from free GaEt3's C bonded to 2 H, C and Ga; its sort is unchecked against measurements", "r²SCAN": -1.56, "RPBE": -1.61, "PBEsol": -1.41}], "agreement": {"margin": 0.1, "all methods": {"on_each_member's_sign": {"agree": 1, "disagree": 0, "too_close_to_tell": 1}, "on_each_pair's_order": {"agree": 1, "disagree": 0}}, "RPBE against r²SCAN": {"on_each_member's_sign": {"agree": 1, "disagree": 0, "too_close_to_tell": 1}, "on_each_pair's_order": {"agree": 1, "disagree": 0}, "mean_difference": -0.07, "mean_absolute_difference_as_percent_of_the_mean_size": 8.9, "mean_absolute_difference_in_changes_between_members_as_percent_of_their_mean_size": 2.5}, "PBEsol against r²SCAN": {"on_each_member's_sign": {"agree": 1, "disagree": 0, "too_close_to_tell": 1}, "on_each_pair's_order": {"agree": 1, "disagree": 0}, "mean_difference": 0.15, "mean_absolute_difference_as_percent_of_the_mean_size": 19.0, "mean_absolute_difference_in_changes_between_members_as_percent_of_their_mean_size": 0.0}}}, {"quantity": "shift from free GaEt3's C bonded to 3 H and C, in eV", "methods_and_checks": ["Plane-wave PAW DFT in VASP 6.6.1, as the difference of total energies with and without a core hole, corrected on a surface for the hole's periodic images. Each functional takes the same structure, which r²SCAN+rVV10 in our DFT code relaxed, mostly from a learned potential's proposal. Each element's binding energies are tied to one measured line, so the functionals' agreement on their size shows little, and it's their changes between members that test them. The runs have a frozen core, and on our test molecules r²SCAN's 2p shifts of Al, Si, P and S were on average 6 to 7% larger than all-electron PySCF's, by up to 0.6 eV, and some metals' were off by as large a share or more. A small shift whose initial- and final-state parts nearly cancel can be off by a larger one. A member with unlike atoms of an element gives the sort that its note names. Unless the quantity names an element, that atom can be of another element from one member to the next, as the one that binds comes first. Outside metals each face has its own zero, its vacuum level, so a change of binding energy between faces includes that of their potentials, and spectra wouldn't show it as it stands. Members can differ in their site and coverage, and their own records have the known errors."], "members": [{"member": "bare Ru(0001)", "note": "1s of C in C2H5, bonded to 3 H and C; counted from free GaEt3's C bonded to 3 H and C; its sort is unchecked against measurements", "r²SCAN": -0.61, "RPBE": -0.72, "PBEsol": -0.54}, {"member": "Ru(0001), with a quarter layer of O in hcp hollows (2×2)", "note": "1s of C in C4H10Ga, bonded to 3 H and C; counted from free GaEt3's C bonded to 3 H and C; its sort is unchecked against measurements", "r²SCAN": -1.01, "RPBE": -1.14, "PBEsol": -0.97}], "agreement": {"margin": 0.1, "all methods": {"on_each_member's_sign": {"agree": 2, "disagree": 0}, "on_each_pair's_order": {"agree": 1, "disagree": 0}}, "RPBE against r²SCAN": {"on_each_member's_sign": {"agree": 2, "disagree": 0}, "on_each_pair's_order": {"agree": 1, "disagree": 0}, "mean_difference": -0.12, "mean_absolute_difference_as_percent_of_the_mean_size": 14.8, "mean_absolute_difference_in_changes_between_members_as_percent_of_their_mean_size": 5.0}, "PBEsol against r²SCAN": {"on_each_member's_sign": {"agree": 2, "disagree": 0}, "on_each_pair's_order": {"agree": 1, "disagree": 0}, "mean_difference": 0.055, "mean_absolute_difference_as_percent_of_the_mean_size": 6.8, "mean_absolute_difference_in_changes_between_members_as_percent_of_their_mean_size": 7.5}}}, {"quantity": "shift from the substrate's own line, of a surface atom that the species has changed, in eV", "methods_and_checks": ["Plane-wave PAW DFT in VASP 6.6.1, as the difference of total energies with and without a core hole, corrected on a surface for the hole's periodic images. Each functional takes the same structure, which r²SCAN+rVV10 in our DFT code relaxed, mostly from a learned potential's proposal. Each element's binding energies are tied to one measured line, so the functionals' agreement on their size shows little, and it's their changes between members that test them. The runs have a frozen core, and on our test molecules r²SCAN's 2p shifts of Al, Si, P and S were on average 6 to 7% larger than all-electron PySCF's, by up to 0.6 eV, and some metals' were off by as large a share or more. A small shift whose initial- and final-state parts nearly cancel can be off by a larger one. A member with unlike atoms of an element gives the sort that its note names. Unless the quantity names an element, that atom can be of another element from one member to the next, as the one that binds comes first. Outside metals each face has its own zero, its vacuum level, so a change of binding energy between faces includes that of their potentials, and spectra wouldn't show it as it stands. Members can differ in their site and coverage, and their own records have the known errors."], "members": [{"member": "bare Ru(0001)", "note": "3d5/2 of surface Ru bonded to 9 Ru, and to C of the species; its sort is unchecked against measurements", "r²SCAN": -0.23, "RPBE": -0.22, "PBEsol": -0.21}, {"member": "Ru(0001), with a quarter layer of O in hcp hollows (2×2)", "note": "3d5/2 of surface Ru bonded to 9 Ru, and to C of the species; its sort is unchecked against measurements", "r²SCAN": -0.43, "RPBE": -0.4, "PBEsol": -0.39}], "agreement": {"margin": 0.1, "all methods": {"on_each_member's_sign": {"agree": 2, "disagree": 0}, "on_each_pair's_order": {"agree": 1, "disagree": 0}}, "RPBE against r²SCAN": {"on_each_member's_sign": {"agree": 2, "disagree": 0}, "on_each_pair's_order": {"agree": 1, "disagree": 0}, "mean_difference": 0.02, "mean_absolute_difference_as_percent_of_the_mean_size": 6.1, "mean_absolute_difference_in_changes_between_members_as_percent_of_their_mean_size": 10.0}, "PBEsol against r²SCAN": {"on_each_member's_sign": {"agree": 2, "disagree": 0}, "on_each_pair's_order": {"agree": 1, "disagree": 0}, "mean_difference": 0.03, "mean_absolute_difference_as_percent_of_the_mean_size": 9.1, "mean_absolute_difference_in_changes_between_members_as_percent_of_their_mean_size": 10.0}}}]}